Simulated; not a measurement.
{"formula": "MgSiS3", "space_group": "P2_1/m", "property": "one free layer's structure and bands, and the energy to peel it off the crystal", "method": {"name": "r²SCAN+rVV10, with HSE06 for the gap that is marked so", "program": "dft", "known_error": "In our tests its exfoliation energies lay within the wide scatter of measurements for three crystals and 35% under the one measurement for a fourth, the gaps of 11 monolayers were on average a fifth narrower than tunnelling spectra give on a substrate (which itself narrows them), and the ionisation energies of three dichalcogenides were within 0.15 eV of the usual values on a substrate, so that with the narrow gaps their affinities came out 0.4 to 0.6 eV too large, while wide-gap BN's ionisation energy was 1.5 eV too small. Those tests were all without HSE06."}, "notes": ["X lies along the layer's a, and Y along its b.", "The layer's values leave out spin–orbit coupling.", "The shortest contact between the crystal's layers is S–S.", "The layer was relaxed with about 14 Å of vacuum between its images, keeping its symmetry, and wasn't tested for distortions or unstable vibrations. Its cell is converged to about 0.3% by its stress, with any steps made between relaxations in fixed cells.", "The space group and the ground state are the bulk crystal's, as are the sizes of the errors in the later notes, though their warnings about the method hold for the layer too.", "The remaining notes are on the crystal's structure and ground state.", "The gap in r²SCAN+rVV10 is typically 20 to 30% too narrow, by our tests."], "caution": "Some of these results are doubtful; see the notes after them.", "values": {"exfoliation_energy_meV_per_Å2": 12.8, "exfoliation_energy_meV_per_atom": 27, "exfoliation_energy_from_a_better_stacking_meV_per_Å2": 15.3, "layer_band_gap_eV": 2.44, "layer_gap_is_direct": null, "layer_least_direct_gap_eV": 2.51, "layer_least_direct_gap_at": "Y", "layer_band_gap_hse06_eV": 3.05, "layer_ionisation_energy_eV": 6.61, "layer_electron_affinity_eV": 4.16, "layer_magnetic_order": "none", "layer_thickness_between_outermost_nuclei_Å": 7.51, "layer_strain_when_freed_percent": 0.0, "layer_spacing_in_the_crystal_Å": 10.21, "shortest_contact_between_layers_Å": 3.63}, "structure": {"free_layer": {"layer_group_in_its_standard_setting": "p2_1/m11", "cell": {"a": 3.513, "b": 5.985, "gamma": 90.0}, "columns": ["element", "x", "y", "height_Å"], "atoms": [["Mg", 0.25, 0.9324, -1.689], ["Mg", 0.75, 0.0676, 1.689], ["Si", 0.75, 0.3741, -2.69], ["Si", 0.25, 0.6259, 2.69], ["S", 0.25, 0.2345, -3.753], ["S", 0.75, 0.7176, -2.863], ["S", 0.75, 0.211, -0.818], ["S", 0.25, 0.789, 0.818], ["S", 0.25, 0.2824, 2.863], ["S", 0.75, 0.7655, 3.753]], "relaxed_in": "r²SCAN+rVV10"}, "bulk_crystal": {"cell": {"a": 5.985, "b": 3.513, "c": 10.283, "beta": 96.76}, "sites": [["Mg", "2e", 0.0999, 0.25, 0.1653], ["Si", "2e", 0.3228, 0.25, 0.7377], ["S", "2e", 0.1961, 0.25, 0.9208], ["S", "2e", 0.6623, 0.25, 0.7193], ["S", "2e", 0.8382, 0.25, 0.3661]], "relaxed_in": "r²SCAN+rVV10", "starting_structure": "a calculated one from the Alexandria database"}}, "ground_state": {"method": "r²SCAN+rVV10", "program": "dft", "energy_above_hull_meV_per_atom": 106, "magnetic_order": "none"}, "notes_on_the_results": {"notes": ["By an estimate from runs of rigid layers, the crystal would gain 2.5 meV/Å² by sliding its layers to another stacking.", "The layer's gap comes out indirect, with its valence top at Γ and its conduction bottom at Y, but by under 0.1 eV, too little for the method to settle.", "In HSE06, by the DFT code, at the same positions and without spin–orbit coupling, the layer's gap is 3.05 eV, direct or nearly so. The crystal's gap in HSE06 is 3.01 eV."]}, "run_times": {"this_property": ["r²SCAN+rVV10 single point, 10 runs (10 atoms): from 6 s to 12 s (both of those: 84 k-points) on 4 vCPUs (AMD EPYC), summing to 86 s.", "r²SCAN+rVV10 relaxation in a fixed cell, 3 runs (10 atoms, 28 k-points, cell with vacuum): from 7 s (5 steps) to 10 s (6 steps) on 16 vCPUs (AMD EPYC), summing to 27 s.", "r²SCAN+rVV10 single point with band energies, 2 runs (10 atoms, 28 k-points, cell with vacuum): 7 s (bands at 32 k-points) and 9 s (bands at 59 k-points) on 16 vCPUs (AMD EPYC).", "HSE06 single point with band energies, 2 runs (10 atoms): 13 s (48 k-points, bands at 1 k-point) and 16 s (24 k-points, bands at 2 k-points, cell with vacuum) on 16 vCPUs (AMD EPYC).", "Together these used 25 vCPU-minutes."]}}